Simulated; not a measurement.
{"formula": "Y3ZrS6", "space_group": "R-3", "property": "magnetic ordering temperature, exchange couplings and magnons", "method": {"name": "r²SCAN linear response, with a classical Monte Carlo", "program": "The DFT code and UppASD 6.0.2"}, "notes": ["The spins are turned slightly, with all the electrons free to relax, and the energy is mapped on E = −Σ J e·e over pairs of unit vectors, so a positive J favours parallel spins.", "The Curie–Weiss temperature is much rougher than an ordering temperature, and can have the wrong sign where couplings compete.", "A coupling's neighbours are the number of such pairs that an atom of its first site has, on average.", "An element's sites are numbered as they come in the structure.", "The remaining notes are on the crystal's structure and ground state.", "r²SCAN can give a metal moments that are too large, or that the real one lacks, and can choose the wrong order."], "caution": "Some of these results are doubtful; see the notes after them.", "values": {"curie_temperature_K": 34, "mean_field_temperature_K": 46, "curie_weiss_temperature_K": 41, "model_keeps_the_order": true, "magnon_bandwidth_meV": 48, "mean_spins_with_what_they_induce_μB": {"Zr1": 0.99, "Zr2": 1.0}, "chief_couplings": [{"pair": "Zr1–Zr2", "distance_Å": 6.66, "neighbours": 2, "J_meV": -0.27}, {"pair": "Zr1–Zr2", "distance_Å": 6.92, "neighbours": 4, "J_meV": 1.02}, {"pair": "Zr1–Zr2", "distance_Å": 6.92, "neighbours": 2, "J_meV": 0.71}, {"pair": "Zr1–Zr2", "distance_Å": 13.16, "neighbours": 2, "J_meV": -0.33}, {"pair": "Zr1–Zr2", "distance_Å": 13.16, "neighbours": 10, "J_meV": 0.0}, {"pair": "Zr1–Zr1", "distance_Å": 7.91, "neighbours": 2, "J_meV": 0.99}, {"pair": "Zr1–Zr1", "distance_Å": 7.91, "neighbours": 4, "J_meV": 0.12}, {"pair": "Zr1–Zr1", "distance_Å": 11.03, "neighbours": 2, "J_meV": 0.3}, {"pair": "Zr1–Zr1", "distance_Å": 11.03, "neighbours": 2, "J_meV": 0.21}, {"pair": "Zr1–Zr1", "distance_Å": 11.03, "neighbours": 2, "J_meV": 0.0}, {"pair": "Zr2–Zr2", "distance_Å": 7.91, "neighbours": 4, "J_meV": 2.43}, {"pair": "Zr2–Zr2", "distance_Å": 7.91, "neighbours": 2, "J_meV": 0.12}]}, "structure": {"cell": {"a": 11.348, "c": 13.315}, "sites": [["Y", "18f", 0.052, 0.272, 0.1975], ["Zr", "3a", 0, 0, 0], ["Zr", "3b", 0, 0, 0.5], ["S", "18f", 0.0214, 0.2057, 0.3959], ["S", "18f", 0.0316, 0.1935, 0.8819]], "relaxed_in": "r²SCAN", "starting_structure": "a calculated one from the Alexandria database"}, "ground_state": {"method": "r²SCAN", "program": "dft", "energy_above_hull_meV_per_atom": 91, "magnetic_order": "ferromagnetic", "kind_of_order_is_decided_in_this_method": false}, "notes_on_the_results": {"notes": ["In this calculation it is a metal.", "All of one atom's couplings add up to: Zr1 +6.87, Zr2 +14.2 meV. The model fades them out between 12 and 24 Å, and each sum is of the faded ones, though the chief couplings are given whole. Pairs that the crystal's symmetry relates have different couplings in this order, which no Heisenberg model on a rigid lattice would give. One cause may be that the order strains the cell, so that the pairs' lengths differ from those listed by up to 0.02 Å. The couplings are therefore averaged for all but the magnons, and then add up to: Zr1 +6.87, Zr2 +14.2 meV.", "In the model this order is stable against every small turn, so no spiral, canting or other order lies lower.", "Moments this small change their size as they turn, which the model leaves out, so the temperatures may be wrong by a factor of two or more.", "The magnons are from linear spin-wave theory without anisotropy, and the stiffness D of ħω = Dq² is 147 meV Å², the geometric mean of three principal values that run from 86 to 220. That is an exchange stiffness A of 0.24 pJ/m. But the long waves depend too much on distant couplings for that to be given as a value. The higher magnons would be broadened by the electrons' spin flips. The model holds these small moments at a fixed size, so its magnons may be far off.", "The response is on a k-mesh of 224 points, with a smearing of 0.1 eV. The DFT code warned that this smearing is too wide for a gap on that mesh, so the couplings may be far from those at 0 K.", "A metal's distant couplings converge slowly. In our test on 142 metals of up to 16 atoms, by the force theorem, a k-mesh 1.5 times as fine, with the couplings faded out by 36 Å, changed the mean-field temperature by a median 1%. It changed those stiffnesses and magnon speeds that we would give as values by a median 3%, and one in ten by over 14%, and it reversed the order's stability against small turns in 9 of the metals.", "The remaining notes are on the crystal's structure and ground state.", "The magnetic order is undecided, since the lowest states are too close to rank with confidence.", "A distortion to a lower symmetry strains the crystal by up to 0.2% and shifts atoms by up to 0.05 Å, which is averaged out in the structure that is given.", "The ground state's bands, in r²SCAN, touch or overlap only slightly, and that functional can close a real gap."]}, "run_times": {"this_property": ["r²SCAN single point (20 atoms, 36 k-points, spin-polarised, light settings): 13 s on 16 vCPUs (AMD EPYC).", "r²SCAN single point with exchange couplings (20 atoms, 224 k-points, spin-polarised): 19 min on 16 vCPUs (Intel Xeon).", "UppASD, classical Heisenberg Monte Carlo temperature scan with the model's ground state and spin waves (2 spins and 246 couplings per cell, supercells of some thousands of spins): 1.8 min on 2 vCPUs (AMD EPYC).", "Together these used 5.1 vCPU-hours."]}}